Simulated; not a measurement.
{"formula": "PbVO3Cl", "space_group": "Pnma", "property": "relaxed structure and ground state", "method": {"name": "BLYP", "program": "dft", "in_general": "The crystal is relaxed with density functional theory in a plane-wave PAW code, using BLYP, a GGA functional, with spin. DFT starts from a learned potential's guess (PET-MAD or PET-OMat) where that lies near the starting structure, and from the starting structure too where the guess goes far. A few collinear magnetic orders are tried wherever a moment survives, and the relaxation keeps the starting symmetry unless such an order lowers it. All this is at 0 K, for perfectly ordered crystals, without zero-point energy, spin–orbit coupling, a Hubbard U or long-range dispersion forces.", "caveats": ["Spin–orbit coupling, which is left out, may narrow this gap. In our tests on 186 insulators with lead, pooled over methods from PBE and r²SCAN to hybrids and G₀W₀, it took 0.3 eV off the gap in the median, and up to 1.4."]}, "caution": "Some of these results are doubtful; see the notes after them.", "structure": {"cell": {"a": 11.356, "b": 5.357, "c": 8.143}, "sites": [["Pb", "4c", 0.1288, 0.25, 0.1439], ["V", "4c", 0.0292, 0.25, 0.5617], ["O", "4c", 0.1395, 0.25, 0.6865], ["O", "8d", 0.0666, 0.0108, 0.3827], ["Cl", "4c", 0.3943, 0.25, 0.4561]], "relaxed_in": "BLYP", "starting_structure": "a measured one from the Crystallography Open Database", "before_relaxation": {"space_group": "Pnma", "cell": {"a": 10.022, "b": 5.287, "c": 7.171}, "sites": [["Pb", "4c", 0.1701, 0.25, 0.1154], ["V", "4c", 0.0274, 0.25, 0.5681], ["O", "4c", 0.1401, 0.25, 0.7284], ["O", "8d", 0.0892, 0.0084, 0.3867], ["Cl", "4c", 0.3951, 0.25, 0.447]]}}, "values": {"volume_Å3_per_atom": 20.64, "density_g_per_cm3": 4.58, "formation_energy_eV_per_atom": -2.004, "band_gap_eV": 2.31, "least_direct_gap_eV": 2.37, "magnetic_order": "none"}, "measured": ["Measured at 153 K: a = 10.022 Å, b = 5.287 Å and c = 7.171 Å (Sahin and Emirdag-Eanes, Zeitschrift für Kristallographie - New Crystal Structures 222, 159, 2007; COD 8102966). The relaxed volume is 30.4% larger. In the measured cell, the relaxed fractional coordinates put the farthest atom 0.46 Å from its measured place. One Pb atom's 3 nearest Cl in the measured crystal lie at a mean of 2.92 Å, and in the relaxed one the same atoms lie at a mean of 2.99 Å. Either the calculation or the measurement may be at fault, since published coordinates are often much less sure than the cell."], "notes_on_the_results": {"notes": ["Relaxed PbVO₃Cl: space group Pnma, 24 atoms in the primitive cell, 20.64 Å³ per atom, 4.58 g/cm³", "Neighbours: Pb has 2 O at 2.43 Å (64° apart) and 3 Cl (1 at 2.78 and 2 at 3.10 Å). V has 5 O (1 at 1.61, 2 at 1.83 and 2 at 1.99 Å) [VO₅ square pyramid]. O1 has 1 V at 1.61 Å. O2 has 2 V at 1.83 and 1.99 Å (101° apart) and 1 Pb at 2.43 Å. Cl has 3 Pb (1 at 2.78 and 2 at 3.10 Å). The shortest V–V distance is 2.94 Å and Pb–V 3.59 Å.", "The strongest bonds, judged by their lengths, form layers, and the shortest contact between those is O–Cl at 3.45 Å.", "DFT ends in this structure both from the starting structure and from a learned potential's guess.", "Formation energy: −2.004 eV per atom, from fcc Pb (space group Fm-3m), bcc V (space group Im-3m), O₂ molecules and Cl₂ molecules.", "Magnetism: no moments survive from a start with parallel spins.", "Band gap (BLYP): 2.31 eV, indirect, from a point near k = (0.05, 0.41, 0.42) to the zone-boundary point k = (0.5, 0, 0.5). The least direct gap is 2.37 eV, at Γ. Spin–orbit coupling, which is left out, may narrow this gap. In our tests on 186 insulators with lead, pooled over methods from PBE and r²SCAN to hybrids and G₀W₀, it took 0.3 eV off the gap in the median, and up to 1.4. Here k is in the reciprocal axes of the conventional cell."], "on_the_method": {"caveats": ["Its layers, chains or molecules are all but unbound in this functional, so its volume probably depends on where the relaxation stopped."]}}, "run_times": {"this_calculation": ["The learned potential PET-OMat, first guess at the structure, which DFT may not use (24 atoms): 11 s on 4 vCPUs (AMD EPYC).", "BLYP single point, 2 runs (24 atoms, 36 k-points, spin-polarised): 30 to 42 s each on 4 vCPUs.", "BLYP relaxation, 2 runs (24 atoms): 8 s (90 k-points, 2 steps) and 15 s (36 k-points, 12 steps) on 16 vCPUs (AMD EPYC).", "BLYP relaxation, 3 runs (24 atoms): from 14 s (24 k-points, 2 steps) to 28 s (16 k-points, 10 steps) on 4 vCPUs (AMD EPYC), summing to 59 s.", "BLYP single point with band energies, 2 runs (24 atoms, 24 k-points): 7 s (bands at 32 k-points) and 9 s (bands at 60 k-points) on 16 vCPUs (AMD EPYC).", "BLYP single point with band energies (24 atoms, 24 k-points, bands at 15 k-points): 13 s on 4 vCPUs (AMD EPYC).", "Together these used 21 vCPU-minutes."]}}